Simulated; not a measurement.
{"formula": "BaCoRhO6", "space_group": "P1", "property": "refractive index and optical absorption", "method": {"name": "r²SCAN+U by independent particles, moved to HSE06's gap, without excitons, local fields, phonons or spin–orbit coupling", "program": "dft", "known_error": "We have no test on magnets, and in our tests on 54 other crystals with direct gaps over 1.2 eV, it missed the refractive index measured below the gap by 3% on average."}, "notes": ["The onsets share the error of HSE06's gap. In our tests on 44 magnetic insulators of 3d metals, HSE06 missed the measured gap, mostly an edge of absorption, by 0.7 eV on average, and was usually too wide.", "The remaining notes are on the crystal's structure and ground state.", "The crystal's structure is within 0.1 Å of space group P312.", "r²SCAN+U can choose the wrong magnetic order, or give one to a crystal that really has none.", "With a U, an order of the d orbitals can distort a crystal far more than it really does."], "caution": "Some of these results are doubtful; see the notes after them.", "values": {"refractive_index_at_long_wavelengths": 2.83, "electronic_permittivity": 8.03, "refractive_index_at_589_nm": 3.08, "refractive_index_at_589_nm_by_polarisation": {"at 24° from a": 2.71, "at 34° from b": 3.03, "at 42° from c": 3.66}, "birefringence_at_long_wavelengths": 0.53, "birefringence_at_589_nm": 0.948, "abbe_number": null, "onset_of_direct_absorption_at_1_per_μm_eV": 1.49, "onset_above_band_gap_eV": 0.08, "onset_of_direct_absorption_at_10_per_μm_eV": 1.74, "direct_absorption_at_589_nm_per_μm": 37, "efficiency_of_an_ideal_solar_cell_0.5_μm_thick_by_direct_absorption_percent": 29.8}, "structure": {"cell": {"a": 4.994, "b": 5.038, "c": 5.786, "alpha": 89.84, "beta": 89.55, "gamma": 60.61}, "sites": [["Ba", "1a", 0, 0, 0], ["Co", "1a", 0.3301, 0.3272, 0.5013], ["Rh", "1a", 0.6652, 0.6685, 0.5013], ["O", "1a", 0.0071, 0.6154, 0.3177], ["O", "1a", 0.0115, 0.3771, 0.6843], ["O", "1a", 0.3742, 0.0157, 0.3205], ["O", "1a", 0.3749, 0.6124, 0.6815], ["O", "1a", 0.6132, 0.0041, 0.687], ["O", "1a", 0.6191, 0.3737, 0.323]], "relaxed_in": "r²SCAN+U (U = 2.3 eV on Co)", "starting_structure": "a calculated one from the Alexandria database"}, "ground_state": {"method": "r²SCAN+U", "program": "dft", "energy_above_hull_meV_per_atom": 93, "magnetic_order": "antiferromagnetic"}, "notes_on_the_results": {"notes": ["Every transition is moved up by 0.93 eV, which makes the least direct gap 1.49 eV, as in HSE06. The band gap in HSE06 is 1.41 eV, and without phonons nothing is absorbed between the two.", "The transition across r²SCAN+U's least direct gap is weak: its Kane energy 2|p|²/m is 0.02 eV, as a mean over polarisations. No transition at that point up to 3.0 eV higher has a mean Kane energy of 1 eV.", "The polarisations' onsets lie close together: their spread, from where one reaches 1 per μm to where all do, is 0.03 eV.", "Up to 8 eV, the mean ε₂, smoothed by 0.1 eV, has peaks of 9.8 at 2.1 eV and 8.4 at 6.3 eV.", "Light of 589 nm lies above the direct gap, so the index there is the real part of a complex one, which we haven't tested and which can change fast with the wavelength. The mean index doesn't rise from 656 nm to 486, where it is 3.56 and 2.41, so it has no Abbe number.", "Sunlight (AM1.5G) offers 32.6 mA/cm² above the band gap of 1.41 eV, of which a film 500 nm thick on a mirror, with no reflection at its front, absorbs 29.2 by direct transitions. With only the radiative loss of a perfect absorber with that gap, a film's efficiency would be 29.8%. That is as uncertain as the absorption near the edge.", "The shift exceeds the gap that it corrects, so the strength of the absorption near the edge is uncertain. Where that absorption is strong, the index is uncertain too, even at long wavelengths. In a magnet one shift for all transitions is crude, and those within an ion's own shell, which colour many such crystals, are missing.", "HSE06 can hold up moments and open a false gap in a compound of a 4d or 5d metal that is really a metal, as many ruthenates and molybdates are.", "The remaining notes are on the crystal's structure and ground state.", "The crystal's relaxation began in space group P312 with 9 atoms in the primitive cell, and didn't keep that symmetry.", "The crystal has moments on Rh, which has no U, and in our tests on such compounds the gap in r²SCAN+U was typically a third of HSE06's.", "The ground state leaves out spin–orbit coupling, which is strong on Rh, and can change or remove the moments, and with them the order and any gap."]}, "run_times": {"this_property": ["HSE06 single point with band energies (18 atoms, 30 k-points, bands at 11 k-points, spin-polarised): 85 s on 16 vCPUs (AMD EPYC).", "r²SCAN+U single point with independent-particle optics (18 atoms, 150 k-points, 75-point k-mesh for the optics, 165 bands, k·p interpolation between the k-points, spin-polarised): 1.7 min on 16 vCPUs (AMD EPYC).", "r²SCAN+U single point with independent-particle optics (18 atoms, 150 k-points, 1 k-point for the optics, 54 empty bands, spin-polarised): 2.0 min on 16 vCPUs (AMD EPYC).", "Together these used 82 vCPU-minutes."]}}